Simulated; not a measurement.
{"subject": "A step of wet etching: the In–O bond of InCl₂(H₂O)–OIn(OH)₂(H₂O), attacked in water by F⁻, with 3 further water molecules", "context": "The cluster is a free molecule that stands for one site of In₂O₃, with no lattice to hold it. A metal starts with at most four neighbours here, fewer than it has in many solids, and so may react far more easily than its film. Its levels include its uptake of water, which is taken to be fast, so they aren't like for like with a nonmetal's. It can take up only the case's own few waters, which it shares with any second metal, so it may still have too few. The etchant is met in ammonium fluoride and buffered HF. Clusters and etchants are crossed systematically, so this needn't be a workable etch, and one step's rate isn't a film's etch rate.", "cluster_smiles": "[OH][In]([OH])(<-[OH2])[O:2][In:1](<-[OH2])([Cl])[Cl]", "etchant_smiles": "[F-:3]", "numbered_atoms": "1 is the centre, 2 leaves it, and 3 or an atom like it attacks. Protons on N, O, S and halogens are free to move, so the names are of the starting forms.", "total_charge": -1, "method": {"search": "A learned potential (OrbMol-v2), with a correction for the solvent that we fitted to DFT, searched at random for the complexes, intermediates and saddles, with protons passing directly or by way of the other molecules. It kept only paths on which the named etchant breaks the named bond, though a water may bind the centre too, and which leave the cluster's other bonds whole. So an attack by another of the molecules, on another bond or on a capping group may be faster. It also left out structures with a further bridge to a metal, which can be much lower. Most of that search ran on a quicker network that we taught to copy the potential, which then refined the lowest. A second search tried more of the waters on each metal, and other ways of sharing them and their protons, at the minima and saddles of the likelier paths, and a third did so again at those that then seemed to decide the barrier. DFT converged those that seemed clearly lower, and ωB97M-V chose among them. B3LYP-D4 binds each of a metal's ligands about 10 kJ/mol more weakly than ωB97M-V. That, and its liking for H₃O⁺, were then allowed for in choosing those forms, the paths and the side wells. All structures are closed shells, so no path by way of radicals, or of the solid's own electrons and holes, was searched.", "structures_and_vibrations": "B3LYP-D4 in PySCF, in a C-PCM continuum of water with SMD's radii (but at least 2 Å for metals), then converged the lowest candidates, followed each saddle downhill to both its ends by relaxations in short steps, and gave the vibrations, by differences of its forces. Its basis is def2-SVP on H to F, and def2-TZVP on heavier atoms without the main groups' f functions, with diffuse functions on N, chalcogens and halogens. Every structure, vibration and energy here is from DFT or beyond. ", "energies": "Final energies are single points by PySCF, in the def2-TZVPD basis with density fitting, in SMD's continuum of water at 25 °C, with SMD18's radii for Br and I and at least 2 Å for each metal. Elements past Kr have def2's scalar-relativistic core potentials, and there is no other relativity, no spin–orbit coupling and no counterpoise correction. The second continuum is C-PCM, with 1.2 times the van der Waals radii (1.32 Å for H, and at least 2.4 Å for metals) and no surface tensions. The values in a vacuum are on the same structures. There most ions with two or more negative charges don't bind their last electrons, which only the basis holds in. CCSD(T) is a composite estimate of its basis limit in a vacuum, with ωB97M-V's solvation energy added: Hartree–Fock in quadruple zeta, MP2's correlation extrapolated from triple and quadruple zeta (both by PySCF), and Psi4's DLPNO-CCSD(T) less its local MP2 in triple zeta, with its normal cut-offs, but for a tight one on pairs and looser ones on triples. The bases are jun-cc-pV(n+d)Z for H, B to F and Al to Cl, cc-pwCVnZ for the d block, and aug-cc-pwCVnZ less its highest diffuse shell for the heavier p block, with core potentials from Cu on. The d block's outer cores and the heavier p block's d shells are correlated, and other cores are frozen. On 14 small reactions of ours, the local approximation was 0.014 eV (0.6% of their mean size) from canonical CCSD(T) on average, and at most 0.04 eV (3%), and bound every complex a little too weakly.", "charges_and_bond_orders": "Charges, Wiberg's bond orders (both in intrinsic atomic orbitals) and frontier levels are ωB97M-V's in SMD. Atoms are numbered by their lines in that point's own structure, and angles are in degrees.", "free_energies": "A free energy adds to each method's energy the zero-point and thermal terms of a rigid rotor and harmonic oscillator, with Grimme's free-rotor entropy for soft modes, at 1 mol/L. Each state is the lowest arrangement that was found for it, with no symmetry number or entropy of conformers, so values are for one bond. Changes of conformer and of hydrogen bonds, the moves of protons away from an intermediate's centre or within the reactants' and products' complexes, and a metal's uptake of water are all taken to be fast.", "barriers_and_rates": "The barrier is the largest rise in free energy along the path, from the separate reactants, their complex, or any intermediate that is reached before that rise's top. B3LYP-D4, with estimated thermal terms, judges which minima off the path are so reached. But where such a minimum seemed deep enough to raise the barrier, and its way in lay within about 30 kJ/mol of that top, ωB97M-V at 25 °C settles it for all methods. Every method's barrier is along the path that is lowest by ωB97M-V, which needn't be its own lowest. Rates are Eyring's, with no tunnelling or recrossing. The continuum is that of pure water at 25 °C at every temperature, which is a rough stand-in for a hot or concentrated bath, and its own entropy is counted in the energy. Bringing molecules together costs a gas's entropy here, so a barrier from the separate reactants probably grows too fast with temperature, by roughly 15 kJ/mol in 100 K, and these rates give no reliable activation energy."}, "known_errors": "These calculations missed their check against measurements, in every method. On 31 measured rates of molecules in water, ωB97M-V's barriers are 13 kJ/mol (17%) off on average, which is over a hundredfold in rate. It orders 49 of 53 clearly different pairs of molecules' rates rightly, but its differences are about as far off as the measured ones are large. Against 19 etch rates of Si, Ge and their compounds, each taken as one site's barrier, it's 27 kJ/mol (30%) off, and orders only 16 of 21 clear pairs rightly, so it doesn't predict selectivities. Its 22 activation energies are 30 kJ/mol (51%) too low on average. No molecule tested an oxidation, fluoride's attack on Si, or any bond of Si or Ge but Si–O, and nothing tested HfO₂, ZrO₂, a low-k film or any III–V compound but AlN. For metals, ωB97M-V's barriers are 15 kJ/mol (29%) too low on average for eight exchanges on dissolved Al and Ga. Against nine etch rates of metals' oxides they are 44 (54%) too low, and order only 8 of 14 clear pairs rightly. In our own tests, three new searches in place of the one, with an earlier and less thorough way of following them up, moved 102 barriers by 4 kJ/mol (6%) on average, 13 of them by over 10, and by at most 26. Converging and vibrating the structures again in a triple-zeta basis on every atom moved 21 smaller cases' barriers by 1.2 kJ/mol (1.4%) on average, and by at most 4. The forces leave out the grid's response. Adding it, on a finer grid, moved 34 structures' free energies by 0.3 kJ/mol on average (0.4% of a typical barrier), and by at most 3.", "separate_reactants": {"about": "The zero of every level is the cluster alone at 1 mol/L, and the etchant together with its waters at 1 mol/L, each in the continuum. The cluster's form has OH(In) and OH(In)(In) in place of the named form's O(In)(In) and OH₂(In), since none was found that is clearly lower by ωB97M-V. Its metal has taken up no more water there, so the other levels include any that it then binds.", "cluster": {"centre": "In6", "centre's_charge": 1.39, "centre's_neighbours": [{"atoms": "In6–O5", "group": "OH(In), which leaves", "length_ang": 2.118, "bond_order": 0.41, "charge": -0.9, "hydrogen_bonds_accepted": 0}, {"atoms": "In6–O7", "group": "OH", "length_ang": 2.068, "bond_order": 0.52, "charge": -0.9, "hydrogen_bonds_accepted": 1, "angle_from_the_leaving_atom": 98}, {"atoms": "In6–Cl8", "group": "Cl", "length_ang": 2.393, "bond_order": 0.75, "charge": -0.5, "hydrogen_bonds_accepted": 0, "angle_from_the_leaving_atom": 107}, {"atoms": "In6–Cl9", "group": "Cl", "length_ang": 2.396, "bond_order": 0.74, "charge": -0.5, "hydrogen_bonds_accepted": 0, "angle_from_the_leaving_atom": 109}], "highest_filled_eV": -10.834, "lowest_empty_eV": -0.277, "imaginary_modes_counted_as_real_per_cm": ["16i"]}, "etchant_with_its_waters": {"molecules": "F⁻ + 3 H₂O", "highest_filled_eV": -11.043, "imaginary_modes_counted_as_real_per_cm": ["44i"]}}, "mechanism": "binding first: the metal takes a new group, beside its waters or in place of one, and the bond breaks afterwards", "lowest_path_found": [{"point": "the reactants' complex", "molecules": "In₂H₁₂O₈Cl₂ + F⁻", "free_energy_at_25_C_kJ_per_mol": {"ωB97M-V": -47.4, "PBE0-D3(BJ)": -30.5, "r²SCAN-D4": -60.9, "LC-ωPBE-D3(BJ)": -32.1, "ωB97M-V in C-PCM": -92.0}, "energy_without_thermal_terms_by_ωB97M-V_kJ_per_mol": -141.1, "centre": "In6", "centre's_charge": 1.32, "centre's_neighbours": [{"atoms": "In6–O5", "group": "OH(In), which leaves", "length_ang": 2.21, "bond_order": 0.32, "charge": -0.91, "hydrogen_bonds_accepted": 0}, {"atoms": "In6–O7", "group": "OH₂", "length_ang": 2.286, "bond_order": 0.27, "charge": -0.77, "hydrogen_bonds_accepted": 0, "angle_from_the_leaving_atom": 85}, {"atoms": "In6–Cl8", "group": "Cl", "length_ang": 2.495, "bond_order": 0.62, "charge": -0.58, "hydrogen_bonds_accepted": 0, "angle_from_the_leaving_atom": 167}, {"atoms": "In6–Cl9", "group": "Cl", "length_ang": 2.511, "bond_order": 0.59, "charge": -0.59, "hydrogen_bonds_accepted": 0, "angle_from_the_leaving_atom": 87}, {"atoms": "In6–O11", "group": "OH", "length_ang": 2.134, "bond_order": 0.44, "charge": -0.93, "hydrogen_bonds_accepted": 1, "angle_from_the_leaving_atom": 92}, {"atoms": "In6–O13", "group": "OH₂", "length_ang": 2.324, "bond_order": 0.25, "charge": -0.75, "hydrogen_bonds_accepted": 0, "angle_from_the_leaving_atom": 80}]}, {"point": "saddle 1", "what": "Between the two ends of its descents, In6–F10 forms.", "unstable_mode_per_cm": "86i", "that_mode_mostly_changes": ["In6–F10"], "free_energy_at_25_C_kJ_per_mol": {"ωB97M-V": -10.2, "PBE0-D3(BJ)": -0.1, "r²SCAN-D4": -27.0, "LC-ωPBE-D3(BJ)": 2.2, "ωB97M-V in C-PCM": -54.5}, "energy_without_thermal_terms_by_ωB97M-V_kJ_per_mol": -100.2, "centre": "In6", "centre's_charge": 1.32, "centre's_neighbours": [{"atoms": "In6–O5", "group": "OH(In), which leaves", "length_ang": 2.195, "bond_order": 0.34, "charge": -0.9, "hydrogen_bonds_accepted": 0}, {"atoms": "In6–Cl8", "group": "Cl", "length_ang": 2.492, "bond_order": 0.62, "charge": -0.58, "hydrogen_bonds_accepted": 0, "angle_from_the_leaving_atom": 171}, {"atoms": "In6–Cl9", "group": "Cl", "length_ang": 2.458, "bond_order": 0.65, "charge": -0.56, "hydrogen_bonds_accepted": 0, "angle_from_the_leaving_atom": 91}, {"atoms": "In6–F10", "group": "F", "length_ang": 2.9, "bond_order": 0.09, "charge": -0.68, "hydrogen_bonds_accepted": 2, "angle_from_the_leaving_atom": 89}, {"atoms": "In6–O12", "group": "OH", "length_ang": 2.1, "bond_order": 0.48, "charge": -0.92, "hydrogen_bonds_accepted": 1, "angle_from_the_leaving_atom": 85}, {"atoms": "In6–O13", "group": "OH₂", "length_ang": 2.222, "bond_order": 0.31, "charge": -0.77, "hydrogen_bonds_accepted": 0, "angle_from_the_leaving_atom": 87}]}, {"point": "intermediate 1", "what": "an intermediate with the bond whole, and a new group other than water on the metal", "molecules": "In₂H₁₀O₇Cl₂F⁻ + H₂O", "free_energy_at_25_C_kJ_per_mol": {"ωB97M-V": -56.5, "PBE0-D3(BJ)": -37.9, "r²SCAN-D4": -68.9, "LC-ωPBE-D3(BJ)": -41.2, "ωB97M-V in C-PCM": -104.4}, "energy_without_thermal_terms_by_ωB97M-V_kJ_per_mol": -144.2, "centre": "In6", "centre's_charge": 1.34, "centre's_neighbours": [{"atoms": "In6–O5", "group": "OH(In), which leaves", "length_ang": 2.182, "bond_order": 0.35, "charge": -0.91, "hydrogen_bonds_accepted": 0}, {"atoms": "In6–O7", "group": "OH₂", "length_ang": 2.254, "bond_order": 0.29, "charge": -0.77, "hydrogen_bonds_accepted": 0, "angle_from_the_leaving_atom": 85}, {"atoms": "In6–Cl8", "group": "Cl", "length_ang": 2.5, "bond_order": 0.61, "charge": -0.59, "hydrogen_bonds_accepted": 0, "angle_from_the_leaving_atom": 92}, {"atoms": "In6–Cl9", "group": "Cl", "length_ang": 2.496, "bond_order": 0.62, "charge": -0.58, "hydrogen_bonds_accepted": 0, "angle_from_the_leaving_atom": 173}, {"atoms": "In6–F10", "group": "F", "length_ang": 2.121, "bond_order": 0.35, "charge": -0.69, "hydrogen_bonds_accepted": 1, "angle_from_the_leaving_atom": 86}, {"atoms": "In6–O13", "group": "OH₂", "length_ang": 2.28, "bond_order": 0.27, "charge": -0.76, "hydrogen_bonds_accepted": 0, "angle_from_the_leaving_atom": 88}]}, {"point": "saddle 2", "what": "Between the two ends of its descents, In6–O5 breaks.", "unstable_mode_per_cm": "87i", "that_mode_mostly_changes": ["O5–In6"], "free_energy_at_25_C_kJ_per_mol": {"ωB97M-V": -14.9, "PBE0-D3(BJ)": -1.0, "r²SCAN-D4": -28.2, "LC-ωPBE-D3(BJ)": -0.3, "ωB97M-V in C-PCM": -53.5}, "energy_without_thermal_terms_by_ωB97M-V_kJ_per_mol": -102.1, "centre": "In6", "centre's_charge": 1.34, "centre's_neighbours": [{"atoms": "In6–O5", "group": "OH(In), which leaves", "length_ang": 3.214, "bond_order": 0.06, "charge": -0.99, "hydrogen_bonds_accepted": 0}, {"atoms": "In6–O7", "group": "OH", "length_ang": 2.096, "bond_order": 0.48, "charge": -0.92, "hydrogen_bonds_accepted": 1, "angle_from_the_leaving_atom": 79}, {"atoms": "In6–Cl8", "group": "Cl", "length_ang": 2.452, "bond_order": 0.66, "charge": -0.56, "hydrogen_bonds_accepted": 0, "angle_from_the_leaving_atom": 167}, {"atoms": "In6–Cl9", "group": "Cl", "length_ang": 2.488, "bond_order": 0.63, "charge": -0.57, "hydrogen_bonds_accepted": 0, "angle_from_the_leaving_atom": 81}, {"atoms": "In6–F10", "group": "F", "length_ang": 2.093, "bond_order": 0.37, "charge": -0.66, "hydrogen_bonds_accepted": 2, "angle_from_the_leaving_atom": 60}, {"atoms": "In6–O13", "group": "OH₂", "length_ang": 2.261, "bond_order": 0.28, "charge": -0.76, "hydrogen_bonds_accepted": 0, "angle_from_the_leaving_atom": 91}]}, {"point": "the products' complex", "molecules": "InH₆O₃Cl₂F + InH₆O₅⁻", "free_energy_at_25_C_kJ_per_mol": {"ωB97M-V": -25.8, "PBE0-D3(BJ)": -8.4, "r²SCAN-D4": -38.5, "LC-ωPBE-D3(BJ)": -13.3, "ωB97M-V in C-PCM": -74.6}, "energy_without_thermal_terms_by_ωB97M-V_kJ_per_mol": -102.2, "centre": "In6", "centre's_charge": 1.35, "centre's_neighbours": [{"atoms": "In6–O5", "group": "OH(In), which leaves", "length_ang": 4.083, "bond_order": 0, "charge": -0.93, "hydrogen_bonds_accepted": 1}, {"atoms": "In6–O7", "group": "OH₂", "length_ang": 2.252, "bond_order": 0.28, "charge": -0.76, "hydrogen_bonds_accepted": 0}, {"atoms": "In6–Cl8", "group": "Cl", "length_ang": 2.497, "bond_order": 0.61, "charge": -0.59, "hydrogen_bonds_accepted": 0}, {"atoms": "In6–Cl9", "group": "Cl", "length_ang": 2.494, "bond_order": 0.61, "charge": -0.59, "hydrogen_bonds_accepted": 0}, {"atoms": "In6–F10", "group": "F", "length_ang": 2.084, "bond_order": 0.4, "charge": -0.74, "hydrogen_bonds_accepted": 0}, {"atoms": "In6–O12", "group": "OH₂", "length_ang": 2.247, "bond_order": 0.29, "charge": -0.77, "hydrogen_bonds_accepted": 0}, {"atoms": "In6–O13", "group": "OH₂", "length_ang": 2.25, "bond_order": 0.29, "charge": -0.76, "hydrogen_bonds_accepted": 0}], "imaginary_modes_counted_as_real_per_cm": ["74i"]}], "barrier": {"at_25_C_kJ_per_mol": {"ωB97M-V": 41.6, "PBE0-D3(BJ)": 36.9, "r²SCAN-D4": 40.7, "LC-ωPBE-D3(BJ)": 40.9, "ωB97M-V in C-PCM": 50.9}, "range_over_the_methods_kJ_per_mol": 14.0, "that_range_as_percent_of_ωB97M-V's_barrier": 34, "by_ωB97M-V_it_runs": "from intermediate 1 to saddle 2", "its_parts_by_ωB97M-V_kJ_per_mol": {"energy_in_a_vacuum": 57.4, "the_continuum": -15.3, "zero_point_energy": -0.3, "thermal_enthalpy": -1.0, "minus_T_times_entropy": 0.8}, "the_same_rise_by_the_structures'_B3LYP-D4_kJ_per_mol": 39.4}, "rates": [{"celsius": 25, "barrier_by_ωB97M-V_kJ_per_mol": 41.6, "log10_of_the_rate_per_second_with_1_mol_per_L_of_etchant": {"ωB97M-V": 5.5, "PBE0-D3(BJ)": 6.3, "r²SCAN-D4": 5.7, "LC-ωPBE-D3(BJ)": 5.6, "ωB97M-V in C-PCM": 3.9}}, {"celsius": 80, "barrier_by_ωB97M-V_kJ_per_mol": 42.0, "log10_of_the_rate_per_second_with_1_mol_per_L_of_etchant": {"ωB97M-V": 6.7, "PBE0-D3(BJ)": 7.4, "r²SCAN-D4": 6.8, "LC-ωPBE-D3(BJ)": 6.8, "ωB97M-V in C-PCM": 5.3}}], "another_path": {"mechanism": "binding first: the metal takes a new group, beside its waters or in place of one, and the bond breaks afterwards", "points": ["the reactants' complex", "saddle 1", "intermediate 1", {"point": "saddle 3", "what": "Between the two ends of its descents, H23 moves from O12 to O5 and H24 moves from O13 to O12.", "unstable_mode_per_cm": "1003i", "that_mode_mostly_changes": ["O5–H23", "O12–H23", "O13–H24", "O12–H24"], "free_energy_at_25_C_kJ_per_mol": {"ωB97M-V": -0.5, "PBE0-D3(BJ)": 9.2, "r²SCAN-D4": -25.4, "LC-ωPBE-D3(BJ)": 11.0, "ωB97M-V in C-PCM": -36.3}, "energy_without_thermal_terms_by_ωB97M-V_kJ_per_mol": -72.3, "centre": "In6", "centre's_charge": 1.36, "centre's_neighbours": [{"atoms": "In6–O5", "group": "OH₂(In), which leaves", "length_ang": 2.273, "bond_order": 0.27, "charge": -0.78, "hydrogen_bonds_accepted": 0}, {"atoms": "In6–O7", "group": "OH", "length_ang": 2.09, "bond_order": 0.48, "charge": -0.93, "hydrogen_bonds_accepted": 1, "angle_from_the_leaving_atom": 81}, {"atoms": "In6–Cl8", "group": "Cl", "length_ang": 2.484, "bond_order": 0.64, "charge": -0.57, "hydrogen_bonds_accepted": 0, "angle_from_the_leaving_atom": 171}, {"atoms": "In6–Cl9", "group": "Cl", "length_ang": 2.436, "bond_order": 0.69, "charge": -0.54, "hydrogen_bonds_accepted": 0, "angle_from_the_leaving_atom": 90}, {"atoms": "In6–F10", "group": "F", "length_ang": 2.088, "bond_order": 0.38, "charge": -0.66, "hydrogen_bonds_accepted": 1, "angle_from_the_leaving_atom": 83}], "other_changing_bonds": [{"atoms": "O5–H23", "length_ang": 1.208, "bond_order": 0.42}, {"atoms": "O12–H23", "length_ang": 1.215, "bond_order": 0.41}, {"atoms": "O12–H24", "length_ang": 1.117, "bond_order": 0.52}, {"atoms": "O13–H24", "length_ang": 1.331, "bond_order": 0.32}]}, {"point": "intermediate 2", "what": "an intermediate with the bond whole, and a new group other than water on the metal", "molecules": "In₂H₁₀O₇Cl₂F⁻ + H₂O", "free_energy_at_25_C_kJ_per_mol": {"ωB97M-V": -17.3, "PBE0-D3(BJ)": -0.9, "r²SCAN-D4": -30.6, "LC-ωPBE-D3(BJ)": -1.8, "ωB97M-V in C-PCM": -56.9}, "energy_without_thermal_terms_by_ωB97M-V_kJ_per_mol": -101.8, "centre": "In6", "centre's_charge": 1.35, "centre's_neighbours": [{"atoms": "In6–O5", "group": "OH₂(In), which leaves", "length_ang": 2.365, "bond_order": 0.21, "charge": -0.69, "hydrogen_bonds_accepted": 0}, {"atoms": "In6–O7", "group": "OH₂", "length_ang": 2.222, "bond_order": 0.3, "charge": -0.77, "hydrogen_bonds_accepted": 0, "angle_from_the_leaving_atom": 82}, {"atoms": "In6–Cl8", "group": "Cl", "length_ang": 2.47, "bond_order": 0.65, "charge": -0.57, "hydrogen_bonds_accepted": 0, "angle_from_the_leaving_atom": 173}, {"atoms": "In6–Cl9", "group": "Cl", "length_ang": 2.474, "bond_order": 0.64, "charge": -0.57, "hydrogen_bonds_accepted": 0, "angle_from_the_leaving_atom": 87}, {"atoms": "In6–F10", "group": "F", "length_ang": 2.102, "bond_order": 0.38, "charge": -0.69, "hydrogen_bonds_accepted": 1, "angle_from_the_leaving_atom": 86}, {"atoms": "In6–O13", "group": "OH₂", "length_ang": 2.24, "bond_order": 0.29, "charge": -0.75, "hydrogen_bonds_accepted": 0, "angle_from_the_leaving_atom": 82}]}, {"point": "saddle 4", "what": "Between the two ends of its descents, In6–O5 breaks.", "unstable_mode_per_cm": "33i", "that_mode_mostly_changes": ["O5–In6"], "free_energy_at_25_C_kJ_per_mol": {"ωB97M-V": -10.4, "PBE0-D3(BJ)": 14.0, "r²SCAN-D4": -21.2, "LC-ωPBE-D3(BJ)": 8.3, "ωB97M-V in C-PCM": -53.7}, "energy_without_thermal_terms_by_ωB97M-V_kJ_per_mol": -85.8, "centre": "In6", "centre's_charge": 1.34, "centre's_neighbours": [{"atoms": "In6–O5", "group": "OH₂(In), which leaves", "length_ang": 2.702, "bond_order": 0.1, "charge": -0.7, "hydrogen_bonds_accepted": 0}, {"atoms": "In6–O7", "group": "OH", "length_ang": 2.104, "bond_order": 0.47, "charge": -0.93, "hydrogen_bonds_accepted": 1, "angle_from_the_leaving_atom": 84}, {"atoms": "In6–Cl8", "group": "Cl", "length_ang": 2.457, "bond_order": 0.66, "charge": -0.56, "hydrogen_bonds_accepted": 0, "angle_from_the_leaving_atom": 166}, {"atoms": "In6–Cl9", "group": "Cl", "length_ang": 2.493, "bond_order": 0.61, "charge": -0.58, "hydrogen_bonds_accepted": 0, "angle_from_the_leaving_atom": 84}, {"atoms": "In6–F10", "group": "F", "length_ang": 2.097, "bond_order": 0.37, "charge": -0.71, "hydrogen_bonds_accepted": 1, "angle_from_the_leaving_atom": 64}, {"atoms": "In6–O13", "group": "OH₂", "length_ang": 2.26, "bond_order": 0.28, "charge": -0.77, "hydrogen_bonds_accepted": 0, "angle_from_the_leaving_atom": 83}]}, "the products' complex"], "barrier_at_25_C_kJ_per_mol": {"ωB97M-V": 56.0, "PBE0-D3(BJ)": 51.9, "r²SCAN-D4": 47.6, "LC-ωPBE-D3(BJ)": 52.2, "ωB97M-V in C-PCM": 68.1}}, "net_reaction": {"about": "That bond's reaction with the neutral reagent, between separate molecules in the continuum with no explicit water, each at 1 mol/L but for water, which is pure. The form of [OH][In]([OH])(<-[OH2])[O][In](<-[OH2])([Cl])[Cl] that is used has OH(In) and OH(In)(In) in place of the named form's O(In)(In) and OH₂(In), since none was found that is clearly lower by ωB97M-V. Against eight measured equilibria, ωB97M-V's net reactions are 28 kJ/mol (109%) too favourable for the four in which HF replaces a borate's OH, and 6 (47%) off on average for the rest. Against the NBS tables (Wagman et al., J. Phys. Chem. Ref. Data 11, Suppl. 2, 1982), ωB97M-V in SMD hydrates a lone HF 14 kJ/mol (43%) too weakly, and a water 4 kJ/mol (16%) too strongly, which by itself makes the side with HF too high.", "smiles": "F + [OH][In]([OH])(<-[OH2])[O][In](<-[OH2])([Cl])[Cl] >> [OH2]->[In]([F])([Cl])[Cl] + [OH][In]([OH])([OH])<-[OH2]", "free_energy_at_25_C_kJ_per_mol": {"ωB97M-V": 5.3, "PBE0-D3(BJ)": 12.0, "r²SCAN-D4": 8.1, "LC-ωPBE-D3(BJ)": 8.1, "CCSD(T)": 8.6, "ωB97M-V in C-PCM": 13.4}, "energy_without_thermal_terms_by_ωB97M-V_kJ_per_mol": 27.3}, "starts_in_the_search": 12572, "series": ["MCl₂(H₂O)–OM(OH)₂(H₂O), in which what changes is the element M", "InCl₂(H₂O)–OIn(OH)₂(H₂O) with each etchant"], "structures_ang": {"the separate cluster": ["O -0.999 3.155 0.331", "In 0.206 1.524 0.447", "O 2.016 1.496 1.379", "O 0.513 0.874 -1.607", "O -0.950 -0.185 0.965", "In -0.608 -2.135 0.211", "O -0.025 -1.596 -1.698", "Cl -2.702 -3.293 0.275", "Cl 1.088 -3.208 1.520", "H -0.567 3.906 0.769", "H 2.294 0.572 1.488", "H -0.043 1.347 -2.248", "H -1.247 -0.176 1.890", "H 0.311 -0.142 -1.712", "H 0.716 -2.138 -2.011"], "the reactants' complex": ["O -0.966 -0.559 2.157", "In -1.692 0.543 0.547", "O -2.304 -1.410 -0.450", "O -3.497 1.499 0.389", "O -0.265 0.617 -1.021", "In 1.871 0.292 -0.558", "O 1.103 -1.408 0.764", "Cl 4.202 -0.553 -0.283", "Cl 2.396 2.043 -2.280", "F -0.238 -2.732 -1.063", "O 1.761 1.552 1.160", "O -0.638 2.364 1.426", "O 1.564 -1.325 -2.199", "H -0.739 0.035 2.889", "H -1.490 -1.966 -0.705", "H -4.107 0.942 -0.117", "H 0.395 -1.090 1.406", "H 0.612 -2.033 0.165", "H -0.339 1.450 -1.512", "H 2.436 2.245 1.118", "H -2.849 -1.973 0.122", "H -0.782 3.164 0.895", "H 0.368 2.125 1.325", "H 2.355 -1.877 -2.312", "H 0.841 -1.944 -1.863"], "saddle 1": ["O 1.791 1.958 2.631", "In 0.668 0.722 1.415", "O -1.285 0.948 2.203", "O 2.639 0.057 0.535", "O 0.116 1.162 -0.591", "In 0.173 -0.205 -2.307", "O 0.473 -1.440 1.728", "Cl 0.244 -2.039 -3.993", "Cl -0.568 1.599 -3.804", "F 0.114 -2.436 -0.455", "O -2.944 0.525 0.209", "O 2.243 -0.258 -1.953", "O -1.712 -1.072 -1.511", "H 1.201 2.412 3.251", "H -1.393 1.836 2.576", "H 3.319 0.740 0.644", "H -0.308 -1.642 2.268", "H 0.319 -1.909 0.798", "H -0.748 1.602 -0.572", "H -3.755 0.135 0.567", "H -2.347 0.697 1.005", "H 2.538 -0.094 -0.483", "H 2.633 -1.058 -2.336", "H -2.175 -0.471 -0.852", "H -1.234 -1.770 -0.974"], "intermediate 1": ["O -0.239 2.127 -0.649", "In 1.347 0.767 -0.867", "O 2.244 1.224 1.022", "O 2.963 0.934 -2.142", "O 0.695 -1.069 0.003", "In -0.709 -1.211 1.667", "O 0.697 0.195 2.729", "Cl 0.430 -3.256 2.544", "Cl -2.399 -1.073 3.498", "F -1.979 -2.217 0.299", "O 0.228 0.016 -2.773", "O -2.096 -1.080 -2.061", "O -1.695 0.702 0.914", "H -0.697 2.257 -1.493", "H 1.365 0.645 2.060", "H 3.740 1.185 -1.620", "H 1.235 -0.256 3.398", "H 2.333 2.181 1.141", "H 0.422 -1.694 -0.685", "H -0.640 -0.417 -2.517", "H 0.728 -0.658 -3.261", "H -2.753 -0.372 -1.982", "H -2.062 -1.503 -1.161", "H -2.008 1.260 1.642", "H -1.149 1.310 0.292"], "saddle 2": ["O -0.747 -0.935 -1.538", "In -0.026 -1.730 0.262", "O 2.063 -1.617 -0.625", "O 0.131 -3.777 0.457", "O 0.634 -0.473 1.758", "In 1.281 2.188 0.076", "O 2.695 0.869 -0.732", "Cl 1.300 4.416 -0.947", "Cl 2.584 2.709 2.131", "F -0.509 2.057 1.152", "O -2.231 -1.658 1.005", "O -2.839 0.915 0.680", "O -0.059 1.507 -1.613", "H -1.714 -0.991 -1.571", "H 2.120 -1.984 -1.521", "H -0.710 -4.131 0.782", "H 3.532 0.971 -0.252", "H 2.338 -0.630 -0.696", "H 0.024 0.280 1.833", "H -1.971 1.376 0.800", "H -2.313 -1.879 1.947", "H -2.524 -0.702 0.921", "H -3.079 1.068 -0.247", "H -0.350 0.513 -1.590", "H 0.370 1.638 -2.473"], "the products' complex": ["O -1.225 1.612 0.293", "In 0.860 1.606 0.539", "O 1.934 3.350 0.837", "O 1.249 1.164 -1.513", "O 1.596 -0.274 1.133", "In -1.086 -2.291 -1.194", "O -1.981 -0.226 -1.298", "Cl 0.289 -4.374 -1.133", "Cl -3.191 -3.209 -0.223", "F -1.704 -2.464 -3.177", "O 0.348 1.966 2.871", "O 0.768 -1.273 -1.954", "O -0.455 -1.762 0.900", "H -1.688 1.595 1.144", "H 2.394 3.571 0.013", "H 0.714 1.723 -2.096", "H -1.875 0.163 -2.180", "H -1.669 0.497 -0.629", "H 1.858 -0.257 2.065", "H 1.140 2.175 3.393", "H -0.024 1.172 3.290", "H 0.938 -0.258 -1.770", "H 1.576 -1.739 -1.689", "H 0.393 -1.175 1.000", "H -1.158 -1.291 1.376"], "saddle 3": ["O -0.729 0.629 -3.363", "In -0.635 0.748 -1.265", "O -2.042 -1.060 -1.078", "O -2.275 1.950 -0.738", "O -0.399 0.330 1.066", "In 0.179 -1.646 2.028", "O 1.920 -1.302 0.924", "Cl 0.795 -3.957 2.701", "Cl -0.166 -0.668 4.232", "F -1.595 -2.292 1.136", "O 1.046 -0.761 -1.421", "O 1.289 2.020 1.391", "O 0.906 2.262 -0.996", "H -1.466 1.176 -3.674", "H -1.891 -1.574 -0.233", "H -1.976 2.868 -0.661", "H 2.499 -2.078 0.957", "H -1.915 -1.691 -1.803", "H -1.234 0.652 1.446", "H 0.744 -1.591 -1.820", "H 1.437 -1.012 -0.506", "H 2.139 1.592 1.581", "H 0.443 1.150 1.344", "H 1.245 2.205 0.290", "H 1.680 2.048 -1.538"], "intermediate 2": ["O -1.711 -0.596 -0.738", "In 0.060 -1.704 -1.066", "O 1.733 -0.564 -1.604", "O 0.396 -3.192 0.336", "O 0.494 -0.316 1.092", "In 0.585 2.047 1.088", "O 2.069 1.674 -0.523", "Cl 0.582 4.499 0.786", "Cl 2.280 1.840 2.878", "F -1.095 1.955 2.347", "O -1.994 -0.547 1.972", "O -0.307 -2.629 -2.911", "O -0.858 1.806 -0.610", "H -2.349 -0.755 -1.450", "H 1.828 -0.528 -2.568", "H 0.416 -4.044 -0.124", "H 2.984 1.697 -0.203", "H 1.940 0.743 -0.989", "H 1.244 -0.703 1.575", "H -1.880 0.412 2.171", "H -2.137 -0.584 0.995", "H -0.333 -0.570 1.596", "H -1.078 -3.210 -2.831", "H -1.613 2.410 -0.532", "H -1.255 0.859 -0.687"], "saddle 4": ["O -1.610 -0.067 -0.981", "In -0.171 -1.530 -0.466", "O 1.560 -0.311 -1.311", "O 1.103 -2.670 0.729", "O -0.023 -0.092 1.400", "In 0.522 2.537 1.104", "O 2.131 1.857 -0.069", "Cl 0.435 4.986 0.913", "Cl 1.717 2.279 3.277", "F -1.341 2.081 1.953", "O -1.941 -2.515 0.770", "O -0.327 -2.802 -2.137", "O -0.668 2.272 -0.799", "H -1.938 -0.238 -1.876", "H 1.398 -0.045 -2.230", "H 1.578 -3.296 0.163", "H 2.917 1.736 0.485", "H 1.792 0.555 -0.805", "H 0.415 -0.493 2.168", "H -2.800 -2.435 0.322", "H -1.815 -3.468 0.912", "H -0.836 0.344 1.740", "H -0.937 -2.414 -2.782", "H -1.056 1.310 -0.904", "H -0.106 2.417 -1.576"]}, "run_times": ["search by a learned potential (OrbMol-v2) plus a model of solvation (25 atoms): 779 s on 32 vCPUs (AMD EPYC).", "convergence of saddles, with the descents to their ends, by B3LYP-D4 in C-PCM water, in PySCF, 7 runs (25 atoms): 320 to 1,101 s each on 16 vCPUs (AMD EPYC, Intel Xeon).", "relaxation of the lowest candidates by B3LYP-D4 in C-PCM water, in PySCF, 9 runs (25 atoms): 227 to 862 s each on 16 vCPUs (AMD EPYC, Intel Xeon).", "search by a learned potential (OrbMol-v2) plus a model of solvation, 7 runs (10 to 25 atoms): 80 to 1,035 s each on 16 vCPUs (AMD EPYC, Intel Xeon).", "vibrations by B3LYP-D4 in C-PCM water, in PySCF, 9 runs (25 atoms): 573 to 1,061 s each on 32 vCPUs (AMD EPYC, Intel Xeon).", "def2-TZVPD single points in PySCF, in four functionals in SMD water, and in ωB97M-V also in C-PCM and a vacuum, 15 runs (25 atoms): 581 to 1,190 s each on 8 vCPUs (AMD EPYC, Intel Xeon).", "relaxation of the lowest candidates by B3LYP-D4 in C-PCM water, in PySCF (15 atoms): 337 s on 8 vCPUs (AMD EPYC).", "vibrations by B3LYP-D4 in C-PCM water, in PySCF (15 atoms): 298 s on 16 vCPUs (AMD EPYC).", "relaxation of the lowest candidates by B3LYP-D4 in C-PCM water, in PySCF, 4 runs (2 to 10 atoms): 12 to 154 s each on 4 vCPUs (AMD EPYC, Intel Xeon).", "vibrations by B3LYP-D4 in C-PCM water, in PySCF, 4 runs (2 to 10 atoms): 7 to 196 s each on 4 vCPUs (AMD EPYC, Intel Xeon).", "search by a learned potential (OrbMol-v2) plus a model of solvation, 3 runs (2 to 10 atoms): 11 to 211 s each on 4 vCPUs (AMD EPYC).", "def2-TZVPD single points in PySCF, in four functionals in SMD water, and in ωB97M-V also in C-PCM and a vacuum, 5 runs (2 to 15 atoms): 11 to 442 s each on 4 vCPUs (AMD EPYC, Intel Xeon)."]}